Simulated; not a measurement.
{"formula": "BiRuF6", "space_group": "R-3", "property": "effective masses", "method": {"name": "r²SCAN without spin–orbit coupling or phonons, as the bare bands' conductivity masses, averaged over each edge's carriers at 300 K", "program": "The DFT code and BoltzTraP2 26.3.1"}, "notes": ["A carrier's mass is the harmonic mean over directions.", "The distance to the next band is the least at one k-point, among the states within 0.1 eV of the edge.", "The moments are held in their order, which a real crystal may have lost at 300 K. Another order, even of nearly the same energy, can halve or double a heavy mass.", "Values are capped at 50 mₑ. A heavier mass is only rough, and the interpolation's noise can make it far too light.", "The remaining notes are on the crystal's structure and ground state.", "The ground state's two gaps alone don't show whether spin–orbit coupling has inverted the bands.", "With spin–orbit coupling a gap in r²SCAN is usually too narrow, unless the bands are inverted, so it needn't be nearer the real one than the gap without.", "The magnetic orders were compared without spin–orbit coupling, which is strong on Ru, and can change which is lowest.", "r²SCAN can choose the wrong magnetic order, or give one to a crystal that really has none."], "caution": "Some of these results are doubtful; see the notes after them.", "values": {"electron_mass_mₑ": "over 50", "electron_masses_by_direction_mₑ": {"in the ab plane": 38, "along c": "over 50"}, "electron_density_of_states_mass_mₑ": 27, "effective_density_of_conduction_states_at_300_K_per_cm3": 3.5e+21, "distance_to_the_next_conduction_band_of_its_spin_eV": 0.98, "hole_mass_mₑ": 26, "hole_masses_by_direction_mₑ": {"in the ab plane": 21, "along c": 49}, "hole_density_of_states_mass_mₑ": 20, "effective_density_of_valence_states_at_300_K_per_cm3": 2.2e+21, "distance_to_the_next_valence_band_of_its_spin_eV": 0.0}, "structure": {"cell": {"a": 5.303, "c": 14.885}, "sites": [["Bi", "3a", 0, 0, 0], ["Ru", "3b", 0, 0, 0.5], ["F", "18f", -0.0047, 0.3025, 0.5788]], "relaxed_in": "r²SCAN", "starting_structure": "a calculated one, made by putting other elements into a structure from the Materials Project or the Crystallography Open Database and relaxing it with the learned potential PET-OMat"}, "ground_state": {"method": "r²SCAN", "program": "dft", "energy_above_hull_meV_per_atom": 69, "magnetic_order": "antiferromagnetic", "kind_of_order_is_decided_in_this_method": false}, "notes_on_the_results": {"notes": ["Spin–orbit coupling, which is left out, takes much of r²SCAN's gap, so the real masses may be far from these, and even several times lighter.", "Electrons: 38.2 mₑ in the ab plane and 160 along c, with a harmonic mean of 51. Their density-of-states mass, with all bands and valleys, is 26.7 mₑ. At the edge's own wavevector, the next band of its spin lies 0.98 eV higher. Among the states within 0.1 eV of the edge, that vertical distance is no smaller.", "The gap of these bands, 0.84 eV, is well under HSE06's, 2.65, so their edges may be other states than the real ones, or have other shapes.", "The magnetic cell is twice as large as the crystal's primitive cell. That folds the bands, so the next band can be the same one, brought from another wavevector.", "The remaining notes are on the crystal's structure and ground state.", "The magnetic order is undecided, since the lowest states are too close to rank with confidence.", "The gap depends on the order: in r²SCAN and on the same k-points, another state, with a net moment of 1.0 μB per formula unit, has a gap that is 0.15 eV narrower.", "Without a U, the gap in r²SCAN of a compound with moments on an open d shell can be several times too narrow."], "on_the_method": {"known_error": "We have no test on magnets or on bands as narrow as its electrons' and holes', whose masses depend strongly on the functional, and whose real carriers often hop as small polarons."}}, "run_times": {"this_property": ["r²SCAN single point with band energies, 4 runs (16 atoms, 196 k-points, spin-polarised): from 12 s (bands at 53 k-points) to 68 s (bands at 320 k-points) on 16 vCPUs (AMD EPYC), summing to 2.2 min.", "BoltzTraP2, band interpolation and Boltzmann transport (16 atoms, 8 bands, 67 irreducible k-points): 5 s on 4 vCPUs (Intel Xeon).", "Together these used 36 vCPU-minutes."]}}